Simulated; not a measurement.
{"formula": "SrPtSeO6", "space_group": "P312", "property": "elastic stiffness", "method": {"name": "r²SCAN, from the stresses under strains of about 1% with the atoms relaxed, at 0 K", "program": "dft", "known_error": "In our tests of r²SCAN on semiconductors and insulators without moments, the bulk modulus was typically 6% from the measured one (167 crystals), and the shear modulus 4%, mostly too high (57)."}, "notes": ["The constants are the independent ones, in Voigt's notation, with x along a and y in the plane of a and b.", "The first three moduli are a polycrystal's, as Hill's means of Reuss's and Voigt's bounds, and they give the sound speeds and the Debye temperature. The hydrostatic bulk modulus is a single crystal's, in the limit of zero pressure. The minimum conductivity is Cahill's estimate of what vibrations alone would carry in the same solid fully disordered, at high temperature, and isn't the crystal's.", "An elastically stable crystal can still have unstable vibrations.", "The values leave out spin–orbit coupling.", "The remaining notes are on the crystal's structure and ground state.", "In our tests on compounds of Rh, Ir, Pd, Pt or Au with oxygen or a halogen, the gap in r²SCAN was typically 30 to 50% narrower than HSE06's, which may itself be too wide.", "With spin–orbit coupling a gap in r²SCAN is usually too narrow, so it needn't be nearer the real one than the gap without."], "structure": {"cell": {"a": 5.064, "c": 5.388}, "sites": [["Sr", "1a", 0, 0, 0], ["Pt", "1d", "1/3", "2/3", 0.5], ["Se", "1f", "2/3", "1/3", 0.5], ["O", "6l", 0.3828, 0.0269, 0.6921]], "relaxed_in": "r²SCAN", "starting_structure": "a calculated one from the Alexandria database"}, "values": {"bulk_modulus_GPa": 117, "shear_modulus_GPa": 52.2, "young_modulus_GPa": 136, "poisson_ratio": 0.31, "elastically_stable": true, "elastic_constants_GPa": {"C11": 251, "C12": 129, "C13": 62.6, "C33": 132, "C44": 45.5, "C15": -15.5}, "density_g_per_cm3": 6.35, "hydrostatic_bulk_modulus_GPa": 107, "bulk_modulus_bounds_GPa": [107, 127], "shear_modulus_bounds_GPa": [48.8, 55.6], "universal_anisotropy_index": 0.87, "bulk_over_shear_modulus": 2.25, "young_moduli_along_x_y_z_GPa": [165, 165, 111], "linear_compressibilities_along_x_y_z_per_TPa": [1.63, 1.63, 6.04], "longitudinal_sound_speed_km_per_s": 5.42, "transverse_sound_speed_km_per_s": 2.87, "mean_sound_speed_km_per_s": 3.2, "debye_temperature_K": 403, "minimum_lattice_thermal_conductivity_W_per_m_K": 1.1}, "ground_state": {"method": "r²SCAN", "program": "dft", "energy_above_hull_meV_per_atom": 94, "magnetic_order": "none"}, "run_times": {"this_property": ["r²SCAN relaxation in a fixed cell for the elastic constants, 4 runs (9 atoms, 6×6×6 k-mesh, 5 steps): 14 to 15 s each on 16 vCPUs (AMD EPYC), summing to 59 s.", "r²SCAN relaxation in a fixed cell for the elastic constants (9 atoms, 6×6×6 k-mesh, 2 steps): 17 s on 4 vCPUs (AMD EPYC).", "Together these used 17 vCPU-minutes."]}}